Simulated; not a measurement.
{"formula": "C15H18N2", "space_group": "P-1", "property": "orbital make-up of the electronic states", "method": {"name": "r²SCAN+rVV10, with Löwdin's projections of the states", "program": "our DFT code", "known_error": "In our tests on 61 crystals, our DFT code and VASP agreed within 0.05 eV on a centre and 1 point on a share nine times in ten, but another choice of orbitals often changes a share by 10 to 60% of itself, and typically moves a centre by 0.1 eV, or by 0.3 for an early metal's d and 0.7 for a metal's p."}, "notes": ["Our DFT code projects the states on free atoms' orbitals, made orthogonal by Löwdin's method, and our own script averages over energy, so counts and shares are approximate.", "A shell's centre is the mean energy of the middle 80% of its filled states, over all its element's atoms, and its marks are the means around their 10% and 90% points. Its count includes its share of the bonds, so a formally empty shell has one too.", "What a shell has below the lowest energy that is counted, as in the 2s bands of N, O and F, is left out, so its count can be short.", "Energies are from the valence-band top, and states are counted down to −12 eV. A shell may have gaps between its marks, so its centre is a mean and needn't be a level. Weight in a distant band can pull a mark far out, and the centre too.", "The shares of the highest filled and the lowest empty state are means over any states that are degenerate with them. Those within 0.3 eV can differ, since a flatter band nearby can outweigh that state.", "The rest of the states lies in shells that aren't named, such as most elements' outer s, or in no orbital, as between the atoms.", "The remaining notes are on the crystal's structure and ground state.", "In a crystal of molecules, the gap in r²SCAN+rVV10 was typically 35 to 45% narrower than by G₀W₀ in our tests."], "structure": {"cell": {"a": 7.258, "b": 7.995, "c": 10.759, "alpha": 81.4, "beta": 77.14, "gamma": 86.98}, "sites": [["C", "2i", 0.0125, 0.2333, 0.4699], ["C", "2i", 0.0273, 0.5249, 0.6823], ["C", "2i", 0.0913, 0.3525, 0.3644], ["C", "2i", 0.1772, 0.7506, 0.4752], ["C", "2i", 0.1961, 0.9301, 0.1273], ["C", "2i", 0.2203, 0.52, 0.6219], ["C", "2i", 0.2209, 0.2277, 0.0084], ["C", "2i", 0.2357, 0.0541, 0.0059], ["C", "2i", 0.2485, 0.5301, 0.9073], ["C", "2i", 0.2578, 0.3449, 0.8965], ["C", "2i", 0.2987, 0.3499, 0.3066], ["C", "2i", 0.2897, 0.9984, 0.8863], ["C", "2i", 0.3061, 0.2853, 0.7765], ["C", "2i", 0.3242, 0.11, 0.7717], ["C", "2i", 0.3803, 0.0401, 0.6467], ["H", "2i", 0.0285, 0.5722, 0.2385], ["H", "2i", 0.098, 0.134, 0.5105], ["H", "2i", 0.1063, 0.5844, 0.9102], ["H", "2i", 0.0923, 0.8383, 0.1224], ["H", "2i", 0.1386, 0.9938, 0.211], ["H", "2i", 0.1808, 0.2746, 0.1005], ["H", "2i", 0.2412, 0.8371, 0.3906], ["H", "2i", 0.2893, 0.5515, 0.9954], ["H", "2i", 0.3025, 0.8635, 0.8817], ["H", "2i", 0.3393, 0.4623, 0.2364], ["H", "2i", 0.2912, 0.9343, 0.6459], ["H", "2i", 0.3724, 0.1358, 0.5647], ["H", "2i", 0.3251, 0.8603, 0.1425], ["H", "2i", 0.3403, 0.2385, 0.2579], ["H", "2i", 0.3419, 0.6013, 0.8252], ["H", "2i", 0.3811, 0.3452, 0.3807], ["H", "2i", 0.471, 0.3897, 0.5964], ["H", "2i", 0.4743, 1.0092, 0.3684], ["N", "2i", 0.2935, 0.6319, 0.5182], ["N", "2i", 0.3438, 0.3999, 0.6611]], "relaxed_in": "r²SCAN+rVV10", "starting_structure": "a measured one from the Crystallography Open Database"}, "values": {"filled_shells": {"C 2p": {"electrons_per_atom": 2.8, "centre_eV": -5.19, "lower_mark_eV": -9.0, "upper_mark_eV": -1.7}, "H 1s": {"electrons_per_atom": 0.6, "centre_eV": -5.66, "lower_mark_eV": -9.2, "upper_mark_eV": -3.4}, "N 2p": {"electrons_per_atom": 3.7, "centre_eV": -4.84, "lower_mark_eV": -9.9, "upper_mark_eV": -0.8}}, "shares_within_0.3_eV_of_the_valence_band_top_percent": {"C 2p": 58, "N 2p": 38, "H 1s": 2, "the rest": 2}, "shares_within_0.3_eV_of_the_conduction_band_bottom_percent": {"C 2p": 71, "N 2p": 16, "H 1s": 6, "the rest": 7}, "shares_of_the_highest_filled_state_percent": {"C 2p": 60, "N 2p": 36, "H 1s": 2, "the rest": 2}, "shares_of_the_lowest_empty_state_percent": {"C 2p": 71, "N 2p": 13, "H 1s": 8, "the rest": 8}}, "ground_state": {"method": "r²SCAN+rVV10", "program": "our DFT code", "energy_above_hull_meV_per_atom": 115, "magnetic_order": "none"}, "notes_on_the_results": {"notes": ["The remaining notes are on the crystal's structure and ground state.", "Its volume ends 7% smaller than in the measured structure from which it began. The calculation leaves out thermal and zero-point expansion."]}, "run_times": {"this_property": ["Our DFT code, r²SCAN+rVV10 single point with density of states (70 atoms, 48 k-points, 336-point k-mesh for the density of states): 2.4 min on 16 vCPUs (AMD EPYC)."]}}